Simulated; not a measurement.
{"formula": "CdPu2O8", "space_group": "C2/m", "property": "band gap", "method": {"name": "HSE06, without phonons or spin–orbit coupling", "program": "dft", "known_error": "We have no test on such magnets, and in our tests on four magnetic dioxides of actinides HSE06 missed the measured gap by 0.3 eV on average."}, "notes": ["Whether the gap is direct is judged in the zone of the magnetic cell, which is twice as large as the crystal's primitive cell and folds its bands.", "Spin–orbit coupling, which is left out, splits a partly filled f shell, and may change this gap markedly.", "The remaining notes are on the crystal's structure and ground state.", "A partly filled 5f shell has several states in r²SCAN, and a calculation can end in one that is up to 0.1 eV per atom above the lowest, with another gap and another ranking of the magnetic orders.", "r²SCAN puts the filled 5f levels of plutonium too high and the empty ones too low, so the real gap may be much wider than r²SCAN's, as it was by 1.5 to 2 eV in our tests of three dioxides.", "r²SCAN can choose the wrong magnetic order, or give one to a crystal that really has none."], "caution": "The crystal's structure or ground state is in some doubt; see the notes after the results.", "structure": {"cell": {"a": 9.536, "b": 6.83, "c": 5.212, "beta": 104.87}, "sites": [["Cd", "2a", 0, 0, 0], ["Pu", "4i", 0.2768, 0, 0.5313], ["O", "4i", 0.1738, 0, 0.7728], ["O", "4i", 0.3786, 0, 0.2935], ["O", "8j", 0.1367, 0.2134, 0.3108]], "relaxed_in": "r²SCAN", "starting_structure": "a calculated one from the Alexandria database"}, "values": {"band_gap_eV": 2.51, "gap_type": "direct", "least_direct_gap_eV": 2.51, "band_gap_with_spin_orbit_eV": null}, "ground_state": {"method": "r²SCAN", "program": "dft", "energy_above_hull_meV_per_atom": 153, "band_gap_eV": 1.02, "band_gap_with_spin_orbit_eV": 0.72, "magnetic_order": "antiferromagnetic"}, "notes_on_the_results": {"notes": ["HSE06 with spin–orbit coupling isn't set up here for magnets. The change that the coupling makes in r²SCAN would leave a gap of 2.21 eV, but what it does to this partly filled shell there needn't hold in HSE06.", "The remaining notes are on the crystal's structure and ground state.", "The ground state's moments on plutonium are the spins alone, without the orbital moments that spin–orbit coupling brings. The real moments on plutonium, and their order, may be quite different, or they may vanish."]}, "run_times": {"this_property": ["HSE06 single point with band energies, 2 runs (22 atoms, 24 k-points, bands at 4 k-points, spin-polarised): 5.6 to 8.2 min each on 16 vCPUs (Intel Xeon).", "PBEsol+U single point, 2 runs (22 atoms, 12 k-points, spin-polarised): 23 to 29 s each on 4 vCPUs (Intel Xeon).", "PBEsol+U search for the lowest filling of the orbitals (22 atoms, 12 k-points, spin-polarised, light settings): 2.2 min on 4 vCPUs (Intel Xeon).", "Together these used 3.9 vCPU-hours."]}}